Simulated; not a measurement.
{"formula": "Mg2CdZnS4", "space_group": "I-42m", "property": "lattice thermal conductivity", "of": {"temperature_K": 300}, "method": {"name": "the phonons' Boltzmann equation with three-phonon, four-phonon and isotope scattering, and wave-like tunnelling between branches, on forces from r²SCAN", "program": "The DFT code, phono3py 4.13 and FourPhonon 1.3, with our own scripts for the force constants", "known_error": "In our test of r²SCAN near 300 K on 44 crystals that are bonded in three dimensions, it lay typically 13% above single crystals' measured values and 50% above polycrystals', and one in ten was off by a factor of 2."}, "notes": ["Mg and Cd are ordered here on sites with like surroundings, over which a real sample may mix them at random. The conductivity is the ordered model's. Scattering by disorder is left out, so the disordered alloy's may be several times lower, above all where it mixes unlike masses.", "The conductivity is a mean over directions, for the perfect lattice as it is at 0 K, whether or not that survives to this temperature.", "The force constants were fitted to the forces in 140 randomly displaced supercells, with Born charges found by perturbation theory with r²SCAN.", "The strongest bonds set the cubic forces' share, which says little of a loosely held atom.", "The carriers' medians are weighted by the heat that each mode carries, and that of the free path needn't be the product of the other two. These medians follow whichever modes still carry the heat, so more scattering can raise them.", "Branches are counted from the lowest at each wavevector.", "The phonons' mesh has 1,210 wavevectors, and a listed mode's share of the heat is that of all its equivalent wavevectors together. The modes nearest Γ also stand for the longer waves that the mesh misses, so their shares, and those of the lowest frequencies, depend on the mesh.", "Tunnelling between branches is in the conductivity, and is left out of the shares of the heat and of the medians.", "The grains' walls are taken to scatter every phonon. The values by axis within one grain have the bulk crystal's tunnelling.", "Wavevectors q are in the reciprocal axes of the conventional cell.", "The remaining notes are on the crystal's structure and ground state.", "The gap in r²SCAN is typically 20 to 30% too narrow, by our tests."], "structure": {"cell": {"a": 5.669, "c": 11.184}, "sites": [["Mg", "4d", 0, 0.5, 0.25], ["Cd", "2a", 0, 0, 0], ["Zn", "2b", 0, 0, 0.5], ["S", "8i", 0.2348, 0.2348, 0.3748]], "relaxed_in": "r²SCAN", "starting_structure": "a calculated one from the Alexandria database"}, "values": {"conductivity_W_per_m_K": 10, "conductivity_by_axis_W_per_m_K": {"a": 11, "b": 11, "c": 8.2}, "isotopically_pure_conductivity_W_per_m_K": 10, "conductivity_in_100_nm_grains_W_per_m_K": 4.6, "conductivity_by_axis_within_one_100_nm_grain_W_per_m_K": {"a": 5.4, "b": 5.4, "c": 3.0}, "frequency_below_which_heat_is_carried_in_100_nm_grains_cm-1": {"50%": 65, "90%": 164}, "percent_of_heat_by_the_lowest_three_branches_in_100_nm_grains": 54, "lattice_thermal_diffusivity_mm2_per_s": 6.1, "isochoric_heat_capacity_MJ_per_m3_K": 1.65, "heat_carriers": {"median_free_path_nm": 140, "median_speed_km_per_s": 2.7, "median_lifetime_ps": 50, "percent_of_heat_capacity_that_carries_half_the_heat": 0.61}, "frequency_below_which_heat_is_carried_cm-1": {"50%": 40, "90%": 135}, "percent_of_heat_by_frequency_cm-1": {"0 to 20": 19, "20 to 40": 30, "40 to 60": 23, "60 to 80": 4, "80 to 100": 3, "100 to 120": 5, "120 to 140": 6, "140 to 160": 4, "160 to 180": 2, "over 180": 3}, "percent_of_heat_by_branch": {"1": 28, "2": 31, "3": 17, "4": 1, "5": 1, "6": 1, "7 to 24": 20}, "modes_that_carry_the_most_heat": [{"branch": 2, "at": "q = (1/11, 0, 0)", "equivalent_wavevectors": 4, "frequency_cm-1": 17, "speed_km_per_s": 3.1, "lifetime_ps": 490, "percent_of_heat": 6.3}, {"branch": 3, "at": "q = (1/11, 0, 0)", "equivalent_wavevectors": 4, "frequency_cm-1": 27, "speed_km_per_s": 4.8, "lifetime_ps": 140, "percent_of_heat": 4.3}, {"branch": 1, "at": "q = (1/11, 0, 0)", "equivalent_wavevectors": 4, "frequency_cm-1": 14, "speed_km_per_s": 2.7, "lifetime_ps": 420, "percent_of_heat": 4.2}, {"branch": 3, "at": "q = (1/11, 0, 1/5)", "equivalent_wavevectors": 8, "frequency_cm-1": 42, "speed_km_per_s": 4.8, "lifetime_ps": 61, "percent_of_heat": 3.5}, {"branch": 2, "at": "q = (1/11, 0, 1/5)", "equivalent_wavevectors": 8, "frequency_cm-1": 27, "speed_km_per_s": 3.1, "lifetime_ps": 130, "percent_of_heat": 3.2}, {"branch": 2, "at": "q = (0, 0, 1/5)", "equivalent_wavevectors": 2, "frequency_cm-1": 18, "speed_km_per_s": 3.0, "lifetime_ps": 450, "percent_of_heat": 3.0}, {"branch": 1, "at": "q = (0, 0, 1/5)", "equivalent_wavevectors": 2, "frequency_cm-1": 18, "speed_km_per_s": 3.0, "lifetime_ps": 450, "percent_of_heat": 3.0}, {"branch": 3, "at": "q = (1/11, 1/11, 0)", "equivalent_wavevectors": 4, "frequency_cm-1": 39, "speed_km_per_s": 4.9, "lifetime_ps": 75, "percent_of_heat": 2.1}], "heat_capacity_weighted_anharmonic_linewidth_percent_of_frequency": 1.2, "cubic_forces_at_classical_thermal_displacements_percent_of_harmonic": 21, "four_phonon_percent_of_heat_carrying_phonons_scattering": 10, "tunnelling_percent_of_conductivity": 1}, "ground_state": {"method": "r²SCAN", "program": "dft", "energy_above_hull_meV_per_atom": 22, "magnetic_order": "none"}, "notes_on_the_results": {"notes": ["The conductivity would be 12% higher without four-phonon scattering, and 1% lower in the relaxation-time approximation.", "Our own correction for the longest sound waves, which phono3py's mesh samples poorly, gives 15% of the conductivity.", "By the fitted force constants, the lowest optical mode at Γ is 80 cm⁻¹, moving the atoms mostly along c, with 50% of its kinetic energy on Cd, 37% on Zn and 12% on S; and the lowest mode of the waves that double the cell, at q = (1/2, 1/2, 0), is 53 cm⁻¹, moving the atoms mostly perpendicular to c, with 61% of its kinetic energy on Cd, 21% on Zn and 19% on S.", "A separate calculation of its harmonic spectrum, by frozen waves, found no imaginary mode at its own wavevectors."]}, "run_times": {"this_property": ["Drawing of randomly displaced supercells: 1 s on 4 vCPUs (Intel Xeon).", "r²SCAN single point, 54 runs: from 9 s (40 atoms, 2×2×2 k-mesh) to 16 s (40 atoms, 16 k-points) on 16 vCPUs (AMD EPYC), summing to 10 min.", "r²SCAN single point, 90 runs: from 13 s (24 atoms, 12 k-points) to 30 s (32 atoms, 12 k-points) on 4 vCPUs (AMD EPYC), summing to 31 min.", "r²SCAN DFPT permittivity and Born charges with their ground state (8 atoms, 75 k-points, further k-points of its own for the field's response): 24 s on 4 vCPUs (AMD EPYC).", "phono3py and FourPhonon, phonon Boltzmann transport with three-phonon scattering and randomly sampled four-phonon processes, after a fit of force constants to given forces (8 atoms, 1,210 three-phonon q-points): 2.9 min on 16 vCPUs (AMD EPYC).", "Together these used 5.6 vCPU-hours."]}}